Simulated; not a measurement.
{"material": "WTeSe on MoTeSe", "family": "stacked monolayers of transition-metal dichalcogenides", "design": {"first": "MoTeSe", "second": "WTeSe"}, "what": "The band offsets of one monolayer on another. The barrier for an electron is the second sheet's conduction edge less the first's, and for a hole the first's valence edge less the second's. Where a sheet's two faces are of different elements, the one named last faces the other sheet. A polar sheet's free structure may be given either way up. No sheet's stability was tested. Structures are Cartesian, in Å.", "method": "Each free sheet is relaxed in r²SCAN+rVV10 within its structure type, after a rough relaxation in PBEsol. Its band edges against the vacuum are HSE06's, with r²SCAN's shift by spin–orbit coupling. A slightly strained common cell, relaxed in r²SCAN+rVV10, adds the dipole that joining makes. It stands for a twisted or incommensurate stack, on which the spacing and binding depend. The sheets' mixing of states and screening of each other are left out, as are excitons, and an alloy is one ordered cell. All is in VASP, without spin polarisation.", "check_against_measurements": {"summary": "Five measured barriers for electrons, all between dichalcogenides of Mo, W or Pt, were missed by 0.07 eV on average, and the difference between two that share a sheet by 0.13 eV, against 0.29 for predicting no change. Three are differences of excitons' energies that neglect their binding, so are probably too small (Baranowski 2017, Catanzaro 2023, Zhao 2024), one is converted from a valence offset (Li 2021, with Goryca 2019's gaps), and the only one from tunnelling spectra was missed by 0.26 eV (Zhang 2025). No polar sheet, no sheet of Zr, Hf or Pd, and no gap or binding energy was checked.", "properties": {"barrier for electrons": {"bar": "missed, with only five measured junctions and four independent changes, where it asks for six of each (their error in a change was 0.13 eV, against 0.29 for predicting none)", "least_change_taken_as_resolved": "0.3 eV"}}, "failed": {"barrier for holes": "an error in a change of 1.12 eV, against a bar of 0.35 and 1.07 for predicting no change, mostly through three doubtful measurements among nine"}}, "caution": "Some of these results are doubtful; see the notes after them.", "first": {"name": "MoTeSe", "formula": "MoTeSe", "structure_type": "trigonal prisms, like MoS₂", "edges_against_the_facing_vacuum_eV": {"r2SCAN": {"valence": -5.721, "conduction": -4.343}, "HSE06": {"valence": -5.924, "conduction": -4.208}, "HSE06_with_spin_orbit_shift": {"valence": -5.808, "conduction": -4.215}}, "edges_in_this_cell's_zone": ["K", "K"], "gap_eV": 1.592, "least_direct_gap_eV": 1.592, "vacuum_rise_from_far_to_facing_side_eV": 0.82, "before_relaxing": {"symbols": ["Se", "Mo", "Te"], "cell": [[3.3536, 0.0, 0.0], [-1.6768, 2.904303, 0.0], [0.0, 0.0, 17.613473]], "positions": [[-0.0, 1.936202, 7.0], [0.0, 0.0, 8.674731], [-0.0, 1.936202, 10.613473]]}, "relaxed": {"symbols": ["Se", "Mo", "Te"], "cell": [[3.423682, 0.0, 0.0], [-1.711841, 2.964995, 0.0], [0.0, 0.0, 17.458476]], "positions": [[-0.0, 1.976664, 7.0], [-0.0, 0.0, 8.606471], [-0.0, 1.976664, 10.458476]]}}, "second": {"name": "WTeSe", "formula": "WTeSe", "structure_type": "trigonal prisms, like MoS₂", "edges_against_the_facing_vacuum_eV": {"r2SCAN": {"valence": -5.487, "conduction": -4.011}, "HSE06": {"valence": -5.675, "conduction": -3.876}, "HSE06_with_spin_orbit_shift": {"valence": -5.42, "conduction": -3.926}}, "edges_in_this_cell's_zone": ["K", "K"], "gap_eV": 1.493, "least_direct_gap_eV": 1.493, "vacuum_rise_from_far_to_facing_side_eV": 0.772, "before_relaxing": {"symbols": ["Se", "W", "Te"], "cell": [[3.3667, 0.0, 0.0], [-1.68335, 2.915648, 0.0], [0.0, 0.0, 17.626594]], "positions": [[-0.0, 1.943765, 7.0], [0.0, 0.0, 8.681272], [-0.0, 1.943765, 10.626594]]}, "relaxed": {"symbols": ["Se", "W", "Te"], "cell": [[3.420132, 0.0, 0.0], [-1.710066, 2.961921, 0.0], [0.0, 0.0, 17.471381]], "positions": [[-0.0, 1.974614, 7.0], [-0.0, 0.0, 8.614194], [-0.0, 1.974614, 10.471381]]}}, "alignment": "type II, with electrons in MoTeSe and holes in WTeSe, 1.25 eV apart", "barriers_from_first_into_second_eV": {"electron": 0.239, "hole": -0.338}, "stack": {"principal_strains": [[-0.0005, -0.0005], [0.0005, 0.0005]], "spacing_A": 3.504, "rigid_binding_meV_per_A2": 17.54, "rise_of_second_sheet_by_the_dipole_eV": -0.05, "before_relaxing": {"symbols": ["Se", "Mo", "Te", "Se", "Mo", "Te", "Se", "Mo", "Te", "Se", "Mo", "Te", "Se", "Mo", "Te", "Se", "Mo", "Te", "Se", "Mo", "Te", "Se", "W", "Te", "Se", "W", "Te", "Se", "W", "Te", "Se", "W", "Te", "Se", "W", "Te", "Se", "W", "Te", "Se", "W", "Te"], "cell": [[9.053515, 0.0, 0.0], [-4.526758, 7.840575, 0.0], [0.0, 0.0, 24.205857]], "positions": [[3.880077, 0.746721, 10.458476], [5.820117, 1.120082, 8.852005], [3.880077, 0.746721, 7.0], [3.233397, 4.106968, 10.458476], [5.173437, 4.480328, 8.852005], [3.233397, 4.106968, 7.0], [0.646679, 1.866803, 10.458476], [2.586718, 2.240164, 8.852005], [0.646679, 1.866803, 7.0], [2.586717, 7.467214, 10.458476], [0.0, 0.0, 8.852005], [2.586717, 7.467214, 7.0], [-1e-06, 5.22705, 10.458476], [1.940039, 5.600411, 8.852005], [-1e-06, 5.22705, 7.0], [6.466796, 2.986886, 10.458476], [-0.64668, 3.360246, 8.852005], [6.466796, 2.986886, 7.0], [-3.233399, 6.347132, 10.458476], [-1.29336, 6.720493, 8.852005], [-3.233399, 6.347132, 7.0], [5.483437, 0.916721, 13.734476], [6.776796, 2.410164, 15.34867], [5.483437, 0.916721, 17.205857], [2.896718, 3.156886, 13.734476], [4.190078, 4.650328, 15.34867], [2.896718, 3.156886, 17.205857], [-2.276719, 7.637214, 13.734476], [3.543398, 1.290082, 15.34867], [-2.276719, 7.637214, 17.205857], [0.31, 5.39705, 13.734476], [1.603359, 6.890493, 15.34867], [0.31, 5.39705, 17.205857], [-0.33668, 2.036804, 13.734476], [0.956679, 3.530246, 15.34867], [-0.33668, 2.036804, 17.205857], [3.543398, 6.517132, 13.734476], [0.31, 0.17, 15.34867], [3.543398, 6.517132, 17.205857], [6.130117, 4.276968, 13.734476], [-1.630039, 5.770411, 15.34867], [6.130117, 4.276968, 17.205857]]}, "relaxed": {"symbols": ["Se", "Mo", "Te", "Se", "Mo", "Te", "Se", "Mo", "Te", "Se", "Mo", "Te", "Se", "Mo", "Te", "Se", "Mo", "Te", "Se", "Mo", "Te", "Se", "W", "Te", "Se", "W", "Te", "Se", "W", "Te", "Se", "W", "Te", "Se", "W", "Te", "Se", "W", "Te", "Se", "W", "Te"], "cell": [[9.053515, 0.0, 0.0], [-4.526758, 7.840575, 0.0], [0.0, 0.0, 24.436688]], "positions": [[3.879857, 0.747714, 10.464653], [5.819667, 1.11977, 8.852888], [3.880059, 0.746696, 7.00098], [3.235133, 4.110228, 10.460289], [5.174297, 4.480343, 8.853661], [3.233339, 4.106893, 7.000874], [0.651173, 1.866694, 10.460108], [2.587279, 2.240674, 8.85322], [0.646505, 1.866794, 7.00098], [2.583916, 7.469748, 10.463109], [-8.1e-05, -0.000414, 8.854644], [2.586848, 7.466907, 7.001072], [-0.002351, 5.225731, 10.452904], [1.94017, 5.600894, 8.853138], [7e-05, 5.226992, 7.0], [6.467068, 2.983268, 10.463427], [-0.646711, 3.359156, 8.852876], [6.466851, 2.986983, 7.000911], [-3.234146, 6.345503, 10.464531], [-1.294275, 6.721067, 8.853481], [-3.233303, 6.347248, 7.001228], [5.484593, 0.917656, 13.961539], [6.775388, 2.410811, 15.579907], [5.483557, 0.916564, 17.436128], [2.895762, 3.152652, 13.965959], [4.189948, 4.649645, 15.578419], [2.896555, 3.157074, 17.436021], [-2.275643, 7.638772, 13.962576], [3.544489, 1.289663, 15.579742], [-2.276759, 7.63702, 17.435703], [0.312265, 5.398392, 13.972421], [1.604362, 6.891858, 15.580081], [0.309874, 5.396919, 17.436688], [-0.341452, 2.037841, 13.966139], [0.956444, 3.529767, 15.580208], [-0.336631, 2.036798, 17.436006], [3.544588, 6.515091, 13.963376], [0.310312, 0.169971, 15.578211], [3.543498, 6.516917, 17.435741], [6.129378, 4.278313, 13.963309], [-1.630394, 5.7708, 15.578939], [6.130119, 4.277132, 17.435953]]}}, "notes_on_the_results": {"warnings": ["One barrier is too near zero for this method to settle the type of alignment."]}, "run_times": ["r²SCAN+rVV10 relaxation of a free sheet in VASP, on 9×9 k-points, 2 runs (3 atoms): 276 to 325 s each on 16 vCPUs (Intel Xeon).", "r²SCAN and HSE06 bands of a free sheet in VASP, on 18×18 k-points, 2 runs (3 atoms): 241 to 312 s each on 16 vCPUs (Intel Xeon).", "r²SCAN bands of a free sheet with spin–orbit coupling in VASP, on 36×36 k-points, 2 runs (3 atoms): 333 to 416 s each on 16 vCPUs (AMD EPYC, Intel Xeon).", "r²SCAN+rVV10 search for the stack's spacing in VASP, on 3×3 k-points (42 atoms): 1,685 s on 16 vCPUs (AMD EPYC).", "r²SCAN+rVV10 relaxation of the stack in VASP, on 3×3 k-points (42 atoms): 970 s on 16 vCPUs (AMD EPYC).", "r²SCAN+rVV10 energy and dipole of the stack in VASP, on 3×3 k-points (42 atoms): 542 s on 16 vCPUs (AMD EPYC).", "r²SCAN+rVV10 energy and dipole of the stack's lower sheet in VASP, on 3×3 k-points (21 atoms): 491 s on 16 vCPUs (AMD EPYC).", "r²SCAN+rVV10 energy and dipole of the stack's upper sheet in VASP, on 3×3 k-points (21 atoms): 467 s on 16 vCPUs (AMD EPYC)."]}